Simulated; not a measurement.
{"formula": "Ag6VF12", "space_group": "R-3", "property": "magnetic ground state among collinear orders", "method": {"name": "r²SCAN", "program": "dft", "known_error": "On insulators without a U in our tests, it told rightly whether a magnet has a net moment or is an antiferromagnet in 124 of 135, missed measured ordered moments by 0.4 μB on average, and gave an order to 9 of 22 that really have none. Its competing phases and elements may have used one too. Put on one zero, their energies agreed within 0.13 meV per atom in nine of ten, but about one magnetic run in fifty ended in another state."}, "notes": ["The moments are spins alone, and a site's is that within a sphere whose radius is about 0.4 of its atom's shortest bond.", "A label such as F1 counts that element's sites, in the structure's order."], "caution": "Some of these results are doubtful; see the notes after them.", "structure": {"cell": {"a": 10.059, "c": 9.726}, "sites": [["Ag", "18f", 0.0363, 0.2471, 0.6485], ["V", "3a", 0, 0, 0], ["F", "18f", 0.0169, 0.2276, 0.3947], ["F", "18f", 0.0501, 0.1683, 0.8949]], "relaxed_in": "r²SCAN", "starting_structure": "a calculated one from the Alexandria database"}, "values": {"magnetic_order": "antiferromagnetic", "kind_of_order_is_decided_in_this_method": true, "net_moment_μB_per_formula_unit": 0.0, "site_moments_μB": {"Ag": [0.14, -0.14], "V": [0.44, -0.44], "F1": [0.05, -0.05]}, "list_of_orders": [{"order": "the ground state's order (spins opposed in all of the V–V pairs at 6.65 Å)", "energy_meV_per_magnetic_atom": -7.7}, {"order": "Ag opposed to V (spins opposed in none of the Ag–Ag pairs at 3.60 Å, all of the Ag–V pairs at 3.77 Å, all at 4.13 Å and none of the V–V pairs at 6.65 Å)", "energy_meV_per_magnetic_atom": 0}, {"order": "spins opposed in half of the Ag–Ag pairs at 3.60 Å, all of the Ag–V pairs at 3.77 Å, all at 4.13 Å and 1/3 of the V–V pairs at 6.65 Å", "energy_meV_per_magnetic_atom": 3.9}]}, "ground_state": {"method": "r²SCAN", "program": "dft", "energy_above_hull_meV_per_atom": 17}, "notes_on_the_results": {"notes": ["By their coarse meshes of k-points, the list's energies can be several meV off.", "Spins are opposed in all of the V–V pairs at 6.65 Å and in none at 8.70 Å. The spins form alternating (001) layers, 3.2 Å apart.", "This is the lowest state found from 19 collinear starts. The list's distances and energies, per V, are from rougher runs with fewer k-points, on the structure relaxed from parallel spins. With the two compared states relaxed and with the full k-points, this state lies 8.7 meV per V below the state that parallel spins led to. Some spins of a parallel start turned over by themselves, so there is no relaxed parallel state to compare with. The list leaves out the state without moments, which lies at +62.", "Without a U, the gap in r²SCAN of a compound with moments on an open d shell can be several times too narrow."]}}